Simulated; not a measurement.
{"material": "amorphous Si₀.₈Al₀.₂N₁.₂₇ on GaN", "family": "amorphous insulators on GaN and silicon carbide", "design": {"channel": "GaN", "host": "Si", "guest": "Al", "share": 0.2, "nitrogen": 1}, "what": "one periodic stack of amorphous Si₀.₈Al₀.₂N₁.₂₇ and GaN(0001), with two interfaces", "formula": "Al13Ga120H18N207Si51", "method": "Quenched from the melt with the learned potential PET-MAD, and partly relaxed in r²SCAN with the channel's inner planes held. The barriers use this stack's line-up, HSE06 edges for the channel, and dielectric-dependent PBE0 edges for the vibrating glass. The channel is two mirrored halves, whose backs are capped with hydrogen and face each other across a gap.", "check_against_measurements": {"summary": "Barriers for holes were compared with 18 photoemission values from three groups, mostly of simple oxides on GaN. A change of insulator within one group's values was 0.63 eV off, against 1.03 eV for predicting no change, but among the metal oxides alone it was hardly better than predicting no change. Barriers for electrons failed the same check (1.6 eV off, no better than no change), and oxynitrides, the interface's own dipole and the other properties are unchecked.", "properties": {"barrier for holes": {"bar": "missed, with an error in a change of 0.63 eV, where 0.5 was allowed and predicting no change gives 1.03", "least_change_taken_as_resolved": "0.65 eV"}}, "failed": {"barrier for electrons": "an error in a change of 1.63 eV, against a bar of 0.50 and 1.60 for predicting no change"}}, "known_limit": "Against 12 measured cases on GaN and SiC, ten of this method's conduction edges were within about 0.8 eV, as often high as low. MgO's was about 3 eV too low, and that of an oxide of Al and Ti 1.5 eV too high. So a change in the barrier for electrons between insulators was no better than predicting none.", "caveats": ["By our own rule, a cell is partly crystallised if its cations' strongest Bragg peak is over half a perfect crystal's. Glassy ones have 0.15 to 0.4 of it, and some lie between.", "The hybrid's gaps of these glasses can miss those of real films by about 2 eV either way. Silica's is 9.9 eV against a measured 8.9 (Afanas'ev and Stesmans, 2000), and MgO's barriers on GaN are 2.3 eV for holes and 0.1 for electrons, against a measured 1.2 and 2.8 (Supardan and colleagues, 2019)."], "against_photoemission": "This very pair wasn't compared. In the check's Si₃N₄ on GaN, the barrier for holes is 0.53 eV above one group's measured value. This design may miss by another amount.", "quench_ps": 13.8, "partly_crystallised": false, "strongest_bragg_peak_of_the_cations": 0.339, "barriers_ev": {"electrons": 2.609, "holes": -0.859}, "r2scan_gap_at_one_k_point_ev": 0.191, "largest_force_left_ev_angstrom": 0.041, "structure_from_learned_potential": {"lattice_angstrom": [[9.567, 5.524, 0.0], [-9.567, 5.524, 0.0], [0.0, 0.0, 47.294]], "sites_fractional": [["Ga", 0.9999, 0.5049, 0.5919], ["Ga", 0.166, 0.8402, 0.5937], ["Ga", 0.9977, 0.0045, 0.5919], ["Ga", 0.1621, 0.337, 0.5944], ["Ga", 0.3334, 0.674, 0.5932], ["Ga", 0.3288, 0.1714, 0.5917], ["Ga", 0.4985, 0.507, 0.5939], ["Ga", 0.6631, 0.8408, 0.5932], ["Ga", 0.4968, 0.0065, 0.5916], ["Ga", 0.6642, 0.3382, 0.5932], ["Ga", 0.8336, 0.6748, 0.5921], ["Ga", 0.8315, 0.1733, 0.5918], ["N", 0.1648, 0.6739, 0.5796], ["N", 0.3296, 0.0041, 0.5794], ["N", 0.1635, 0.172, 0.5792], ["N", 0.3293, 0.5036, 0.5806], ["N", 0.4999, 0.841, 0.5788], ["N", 0.4977, 0.3371, 0.5797], ["N", 0.6665, 0.6757, 0.5795], ["N", 0.8311, 0.005, 0.5797], ["N", 0.6645, 0.1723, 0.579], ["N", 0.8307, 0.5047, 0.5799], ["N", 0.0014, 0.8396, 0.5791], ["N", 0.9987, 0.338, 0.5788], ["Ga", 0.1668, 0.6679, 0.5383], ["Ga", 0.3325, 0.0, 0.5379], ["Ga", 0.1663, 0.1678, 0.538], ["Ga", 0.3326, 0.5, 0.5388], ["Ga", 0.5002, 0.834, 0.5379], ["Ga", 0.5001, 0.334, 0.5383], ["Ga", 0.6664, 0.6678, 0.5383], ["Ga", 0.8327, 0.0001, 0.5381], ["Ga", 0.6665, 0.1675, 0.5378], ["Ga", 0.8329, 0.5003, 0.5382], ["Ga", 0.0007, 0.834, 0.5379], ["Ga", 0.0004, 0.3338, 0.5379], ["N", 0.0, 0.5, 0.5248], ["N", 0.1667, 0.8333, 0.5248], ["N", 0.0, 0.0, 0.5248], ["N", 0.1667, 0.3333, 0.5248], ["N", 0.3333, 0.6667, 0.5248], ["N", 0.3333, 0.1667, 0.5248], ["N", 0.5, 0.5, 0.5248], ["N", 0.6667, 0.8333, 0.5248], ["N", 0.5, 0.0, 0.5248], ["N", 0.6667, 0.3333, 0.5248], ["N", 0.8333, 0.6667, 0.5248], ["N", 0.8333, 0.1667, 0.5248], ["Ga", 0.0, 0.5, 0.4834], ["Ga", 0.1667, 0.8333, 0.4834], ["Ga", 0.0, 0.0, 0.4834], ["Ga", 0.1667, 0.3333, 0.4834], ["Ga", 0.3333, 0.6667, 0.4834], ["Ga", 0.3333, 0.1667, 0.4834], ["Ga", 0.5, 0.5, 0.4834], ["Ga", 0.6667, 0.8333, 0.4834], ["Ga", 0.5, 0.0, 0.4834], ["Ga", 0.6667, 0.3333, 0.4834], ["Ga", 0.8333, 0.6667, 0.4834], ["Ga", 0.8333, 0.1667, 0.4834], ["N", 0.1667, 0.6667, 0.4699], ["N", 0.3333, 1.0, 0.4699], ["N", 0.1667, 0.1667, 0.4699], ["N", 0.3333, 0.5, 0.4699], ["N", 0.5, 0.8333, 0.4699], ["N", 0.5, 0.3333, 0.4699], ["N", 0.6667, 0.6667, 0.4699], ["N", 0.8333, 1.0, 0.4699], ["N", 0.6667, 0.1667, 0.4699], ["N", 0.8333, 0.5, 0.4699], ["N", 0.0, 0.8333, 0.4699], ["N", 1.0, 0.3333, 0.4699], ["Ga", 0.1667, 0.6667, 0.4285], ["Ga", 0.3333, 1.0, 0.4285], ["Ga", 0.1667, 0.1667, 0.4285], ["Ga", 0.3333, 0.5, 0.4285], ["Ga", 0.5, 0.8333, 0.4285], ["Ga", 0.5, 0.3333, 0.4285], ["Ga", 0.6667, 0.6667, 0.4285], ["Ga", 0.8333, 1.0, 0.4285], ["Ga", 0.6667, 0.1667, 0.4285], ["Ga", 0.8333, 0.5, 0.4285], ["Ga", 0.0, 0.8333, 0.4285], ["Ga", 1.0, 0.3333, 0.4285], ["N", 0.0, 0.5, 0.415], ["N", 0.1667, 0.8333, 0.415], ["N", 0.0, 0.0, 0.415], ["N", 0.1667, 0.3333, 0.415], ["N", 0.3333, 0.6667, 0.415], ["N", 0.3333, 0.1667, 0.415], ["N", 0.5, 0.5, 0.415], ["N", 0.6667, 0.8333, 0.415], ["N", 0.5, 0.0, 0.415], ["N", 0.6667, 0.3333, 0.415], ["N", 0.8333, 0.6667, 0.415], ["N", 0.8333, 0.1667, 0.415], ["Ga", 0.0, 0.5, 0.3736], ["Ga", 0.1667, 0.8333, 0.3736], ["Ga", 0.0, 0.0, 0.3736], ["Ga", 0.1667, 0.3333, 0.3736], ["Ga", 0.3333, 0.6667, 0.3736], ["Ga", 0.3333, 0.1667, 0.3736], ["Ga", 0.5, 0.5, 0.3736], ["Ga", 0.6667, 0.8333, 0.3736], ["Ga", 0.5, 0.0, 0.3736], ["Ga", 0.6667, 0.3333, 0.3736], ["Ga", 0.8333, 0.6667, 0.3736], ["Ga", 0.8333, 0.1667, 0.3736], ["N", 0.1667, 0.6667, 0.3601], ["N", 0.3333, 1.0, 0.3601], ["N", 0.1667, 0.1667, 0.3601], ["N", 0.3333, 0.5, 0.3601], ["N", 0.5, 0.8333, 0.3601], ["N", 0.5, 0.3333, 0.3601], ["N", 0.6667, 0.6667, 0.3601], ["N", 0.8333, 1.0, 0.3601], ["N", 0.6667, 0.1667, 0.3601], ["N", 0.8333, 0.5, 0.3601], ["N", 0.0, 0.8333, 0.3601], ["N", 1.0, 0.3333, 0.3601], ["H", 0.3333, 1.0, 0.3385], ["H", 0.1667, 0.1667, 0.3385], ["H", 0.3333, 0.5, 0.3385], ["H", 0.5, 0.8333, 0.3385], ["H", 0.6667, 0.6667, 0.3385], ["H", 0.6667, 0.1667, 0.3385], ["H", 0.8333, 0.5, 0.3385], ["H", 0.0, 0.8333, 0.3385], ["H", 1.0, 0.3333, 0.3385], ["Ga", 0.0136, 0.5102, 0.9989], ["Ga", 0.1673, 0.8395, 0.9974], ["Ga", 0.9993, 0.9982, 0.0066], ["Ga", 0.171, 0.3353, 0.9977], ["Ga", 0.3372, 0.6673, 0.9985], ["Ga", 0.3368, 0.1663, 0.9984], ["Ga", 0.504, 0.499, 0.0011], ["Ga", 0.6678, 0.8287, 1.0], ["Ga", 0.5015, 0.9935, 0.0006], ["Ga", 0.6641, 0.3284, 0.0015], ["Ga", 0.8361, 0.6642, 0.0013], ["Ga", 0.8396, 0.1804, 0.9978], ["N", 0.1753, 0.6769, 0.0126], ["N", 0.3358, 0.0007, 0.0123], ["N", 0.168, 0.166, 0.0128], ["N", 0.3353, 0.5011, 0.0128], ["N", 0.5008, 0.8286, 0.0143], ["N", 0.4977, 0.331, 0.0149], ["N", 0.6702, 0.6645, 0.015], ["N", 0.8344, 0.0058, 0.0116], ["N", 0.6684, 0.1624, 0.0143], ["N", 0.8378, 0.496, 0.013], ["N", 0.002, 0.8334, 0.0149], ["N", 0.0081, 0.3389, 0.0127], ["Ga", 0.1683, 0.6683, 0.0543], ["Ga", 0.3335, 0.0001, 0.0542], ["Ga", 0.169, 0.1687, 0.0552], ["Ga", 0.3337, 0.5007, 0.0545], ["Ga", 0.4994, 0.8322, 0.0551], ["Ga", 0.4996, 0.333, 0.0554], ["Ga", 0.6669, 0.6662, 0.0554], ["Ga", 0.8314, 0.001, 0.0549], ["Ga", 0.6669, 0.1659, 0.0551], ["Ga", 0.8341, 0.4989, 0.0547], ["Ga", 0.0006, 0.8319, 0.056], ["Ga", 0.0011, 0.3341, 0.0542], ["N", 0.0, 0.5, 0.0684], ["N", 0.1667, 0.8333, 0.0684], ["N", 0.0, 0.0, 0.0684], ["N", 0.1667, 0.3333, 0.0684], ["N", 0.3333, 0.6667, 0.0684], ["N", 0.3333, 0.1667, 0.0684], ["N", 0.5, 0.5, 0.0684], ["N", 0.6667, 0.8333, 0.0684], ["N", 0.5, 0.0, 0.0684], ["N", 0.6667, 0.3333, 0.0684], ["N", 0.8333, 0.6667, 0.0684], ["N", 0.8333, 0.1667, 0.0684], ["Ga", 0.0, 0.5, 0.1098], ["Ga", 0.1667, 0.8333, 0.1098], ["Ga", 0.0, 0.0, 0.1098], ["Ga", 0.1667, 0.3333, 0.1098], ["Ga", 0.3333, 0.6667, 0.1098], ["Ga", 0.3333, 0.1667, 0.1098], ["Ga", 0.5, 0.5, 0.1098], ["Ga", 0.6667, 0.8333, 0.1098], ["Ga", 0.5, 0.0, 0.1098], ["Ga", 0.6667, 0.3333, 0.1098], ["Ga", 0.8333, 0.6667, 0.1098], ["Ga", 0.8333, 0.1667, 0.1098], ["N", 0.1667, 0.6667, 0.1234], ["N", 0.3333, 1.0, 0.1234], ["N", 0.1667, 0.1667, 0.1234], ["N", 0.3333, 0.5, 0.1234], ["N", 0.5, 0.8333, 0.1234], ["N", 0.5, 0.3333, 0.1234], ["N", 0.6667, 0.6667, 0.1234], ["N", 0.8333, 1.0, 0.1234], ["N", 0.6667, 0.1667, 0.1234], ["N", 0.8333, 0.5, 0.1234], ["N", 0.0, 0.8333, 0.1234], ["N", 1.0, 0.3333, 0.1234], ["Ga", 0.1667, 0.6667, 0.1647], ["Ga", 0.3333, 1.0, 0.1647], ["Ga", 0.1667, 0.1667, 0.1647], ["Ga", 0.3333, 0.5, 0.1647], ["Ga", 0.5, 0.8333, 0.1647], ["Ga", 0.5, 0.3333, 0.1647], ["Ga", 0.6667, 0.6667, 0.1647], ["Ga", 0.8333, 1.0, 0.1647], ["Ga", 0.6667, 0.1667, 0.1647], ["Ga", 0.8333, 0.5, 0.1647], ["Ga", 0.0, 0.8333, 0.1647], ["Ga", 1.0, 0.3333, 0.1647], ["N", 0.0, 0.5, 0.1783], ["N", 0.1667, 0.8333, 0.1783], ["N", 0.0, 0.0, 0.1783], ["N", 0.1667, 0.3333, 0.1783], ["N", 0.3333, 0.6667, 0.1783], ["N", 0.3333, 0.1667, 0.1783], ["N", 0.5, 0.5, 0.1783], ["N", 0.6667, 0.8333, 0.1783], ["N", 0.5, 0.0, 0.1783], ["N", 0.6667, 0.3333, 0.1783], ["N", 0.8333, 0.6667, 0.1783], ["N", 0.8333, 0.1667, 0.1783], ["Ga", 0.0, 0.5, 0.2197], ["Ga", 0.1667, 0.8333, 0.2197], ["Ga", 0.0, 0.0, 0.2197], ["Ga", 0.1667, 0.3333, 0.2197], ["Ga", 0.3333, 0.6667, 0.2197], ["Ga", 0.3333, 0.1667, 0.2197], ["Ga", 0.5, 0.5, 0.2197], ["Ga", 0.6667, 0.8333, 0.2197], ["Ga", 0.5, 0.0, 0.2197], ["Ga", 0.6667, 0.3333, 0.2197], ["Ga", 0.8333, 0.6667, 0.2197], ["Ga", 0.8333, 0.1667, 0.2197], ["N", 0.1667, 0.6667, 0.2332], ["N", 0.3333, 1.0, 0.2332], ["N", 0.1667, 0.1667, 0.2332], ["N", 0.3333, 0.5, 0.2332], ["N", 0.5, 0.8333, 0.2332], ["N", 0.5, 0.3333, 0.2332], ["N", 0.6667, 0.6667, 0.2332], ["N", 0.8333, 1.0, 0.2332], ["N", 0.6667, 0.1667, 0.2332], ["N", 0.8333, 0.5, 0.2332], ["N", 0.0, 0.8333, 0.2332], ["N", 1.0, 0.3333, 0.2332], ["H", 0.3333, 1.0, 0.2548], ["H", 0.1667, 0.1667, 0.2548], ["H", 0.3333, 0.5, 0.2548], ["H", 0.5, 0.8333, 0.2548], ["H", 0.6667, 0.6667, 0.2548], ["H", 0.6667, 0.1667, 0.2548], ["H", 0.8333, 0.5, 0.2548], ["H", 0.0, 0.8333, 0.2548], ["H", 1.0, 0.3333, 0.2548], ["N", 0.5438, 0.5426, 0.7564], ["N", 0.9214, 0.3494, 0.8642], ["N", 0.3151, 0.6564, 0.8674], ["N", 0.1673, 0.6301, 0.6856], ["Al", 0.672, 0.6782, 0.6459], ["Si", 0.53, 0.2068, 0.8978], ["Al", 0.173, 0.6747, 0.6486], ["N", 0.2495, 0.2932, 0.8114], ["N", 0.7756, 0.4107, 0.8241], ["N", 0.0963, 0.9405, 0.8738], ["Si", 0.0034, 0.5145, 0.697], ["Si", 0.0175, 0.7495, 0.8094], ["N", 0.7906, 0.9235, 0.8248], ["Si", 0.9902, 0.7593, 0.8721], ["N", 0.2471, 0.0998, 0.778], ["N", 0.8866, 0.5663, 0.6839], ["Si", 0.824, 0.3664, 0.7437], ["Si", 0.8553, 0.0117, 0.856], ["Si", 0.4957, 0.0159, 0.6968], ["Si", 0.6444, 0.1545, 0.9507], ["N", 0.4781, 0.9919, 0.7307], ["N", 0.6643, 0.6411, 0.8064], ["Si", 0.7481, 0.22, 0.855], ["Si", 0.9879, 0.3369, 0.6464], ["Si", 0.1884, 0.1898, 0.9452], ["N", 0.156, 0.1285, 0.6813], ["N", 0.2941, 0.1503, 0.8444], ["Si", 0.6189, 0.3651, 0.8418], ["N", 0.1392, 0.5038, 0.9071], ["N", 0.0224, 0.9998, 0.7348], ["Si", 0.3556, 0.8948, 0.8205], ["N", 0.6534, 0.85, 0.6361], ["N", 0.8393, 0.6765, 0.9621], ["N", 0.6413, 0.7926, 0.9615], ["N", 0.6626, 0.1355, 0.6813], ["Al", 0.3624, 0.4463, 0.739], ["N", 0.3141, 0.168, 0.6333], ["N", 0.8237, 0.2323, 0.9585], ["N", 0.9987, 0.6025, 0.7923], ["N", 0.699, 0.1468, 0.8218], ["N", 0.3052, 0.4927, 0.7718], ["Si", 0.1667, 0.3599, 0.7909], ["Si", 0.6963, 0.5488, 0.7493], ["Si", 0.4894, 0.8508, 0.6461], ["Si", 0.4974, 0.3239, 0.9489], ["N", 0.5721, 0.4695, 0.8595], ["N", 0.3519, 0.6653, 0.9534], ["Si", 0.2511, 0.9465, 0.7761], ["N", 0.8437, 0.9108, 0.8847], ["Si", 0.978, 0.8424, 0.7521], ["Si", 0.478, 0.5693, 0.7881], ["N", 0.8523, 0.692, 0.6331], ["N", 0.3309, 0.1754, 0.9562], ["Si", 0.911, 0.3946, 0.9425], ["N", 0.6851, 0.0004, 0.773], ["N", 0.004, 0.4989, 0.6327], ["N", 0.5864, 0.8618, 0.9109], ["Si", 0.8379, 0.6814, 0.6974], ["Si", 0.3198, 0.2002, 0.6985], ["Al", 0.8408, 0.5122, 0.6474], ["N", 0.3583, 0.0777, 0.9001], ["Si", 0.2663, 0.5016, 0.8862], ["Si", 0.8193, 0.7932, 0.8142], ["N", 0.3416, 0.7196, 0.6314], ["N", 0.6734, 0.6387, 0.6839], ["N", 0.1427, 0.8553, 0.9577], ["N", 0.9961, 0.0007, 0.6337], ["Si", 0.6754, 0.2641, 0.8025], ["N", 0.5366, 0.3488, 0.9133], ["Si", 0.5389, 0.9926, 0.7615], ["Si", 0.4431, 0.7078, 0.8433], ["Al", 0.8594, 0.1617, 0.7644], ["N", 0.3185, 0.9037, 0.8567], ["N", 0.523, 0.2776, 0.8095], ["N", 0.8174, 0.2179, 0.7306], ["N", 0.2565, 0.7853, 0.9148], ["N", 0.4957, 0.0222, 0.6336], ["Si", 0.5375, 0.4861, 0.8965], ["Si", 0.9974, 0.9457, 0.902], ["N", 0.9882, 0.5034, 0.7329], ["N", 0.0581, 0.2236, 0.7679], ["N", 0.1646, 0.8588, 0.6384], ["N", 0.822, 0.3158, 0.7789], ["Si", 0.6511, 0.0224, 0.8989], ["N", 0.6144, 0.248, 0.866], ["Si", 0.3271, 0.0237, 0.6495], ["Si", 0.9952, 0.8468, 0.648], ["Si", 0.6631, 0.1756, 0.6468], ["N", 0.8756, 0.0605, 0.6868], ["Si", 0.0398, 0.323, 0.847], ["N", 0.1958, 0.3352, 0.9578], ["N", 0.9542, 0.7716, 0.9092], ["Si", 0.3375, 0.202, 0.8081], ["N", 0.8395, 0.6997, 0.7343], ["Si", 0.9269, 0.4405, 0.8057], ["N", 0.0598, 0.6505, 0.8715], ["N", 0.6659, 0.3315, 0.636], ["Si", 0.5236, 0.8269, 0.9469], ["N", 0.512, 0.4821, 0.9601], ["N", 0.9408, 0.8253, 0.7875], ["N", 0.9511, 0.8485, 0.6829], ["N", 0.607, 0.2759, 0.9634], ["N", 0.5312, 0.5127, 0.6325], ["Al", 0.6758, 0.6546, 0.9482], ["N", 0.3824, 0.4812, 0.9056], ["N", 0.453, 0.3504, 0.6834], ["Si", 0.672, 0.7814, 0.8926], ["N", 0.2007, 0.3745, 0.8617], ["N", 0.0113, 0.1518, 0.8471], ["Si", 0.1948, 0.6303, 0.9348], ["Si", 0.1474, 0.1625, 0.6465], ["Si", 0.243, 0.7534, 0.8786], ["N", 0.4736, 0.8401, 0.8218], ["N", 0.3929, 0.5548, 0.7055], ["N", 0.0692, 0.0731, 0.9252], ["N", 0.1339, 0.8329, 0.7507], ["Al", 0.3431, 0.6816, 0.6955], ["N", 0.1164, 0.2953, 0.6347], ["Si", 0.9831, 0.7505, 0.9432], ["N", 0.1942, 0.8552, 0.8078], ["N", 0.8215, 0.1798, 0.6333], ["N", 0.4267, 0.5717, 0.8223], ["Al", 0.4982, 0.3447, 0.6464], ["N", 0.5882, 0.7236, 0.8609], ["N", 0.9126, 0.7393, 0.838], ["Al", 0.2892, 0.9533, 0.9315], ["N", 0.46, 0.8565, 0.6808], ["N", 0.2839, 0.2536, 0.7301], ["Si", 0.9967, 0.0126, 0.6988], ["Al", 0.8246, 0.012, 0.6495], ["N", 0.6607, 0.6439, 0.9095], ["N", 0.5207, 0.9787, 0.9595], ["N", 0.6963, 0.4065, 0.7416], ["Al", 0.3566, 0.4916, 0.9445], ["N", 0.7423, 0.071, 0.8696], ["N", 0.0537, 0.3917, 0.8132], ["Si", 0.5787, 0.5971, 0.8385], ["Si", 0.1508, 0.1476, 0.754], ["Al", 0.0654, 0.6469, 0.7569], ["N", 0.9486, 0.3467, 0.6808], ["Si", 0.9861, 0.4851, 0.8894], ["Si", 0.8285, 0.1855, 0.6969], ["N", 0.8617, 0.4387, 0.9136], ["N", 0.3751, 0.0716, 0.6839], ["Si", 0.5056, 0.5193, 0.6899], ["N", 0.6239, 0.1404, 0.9146], ["Si", 0.1938, 0.2307, 0.8454], ["Si", 0.271, 0.0227, 0.8687], ["N", 0.4198, 0.9854, 0.7859], ["N", 0.0503, 0.5333, 0.9584], ["Al", 0.6604, 0.9687, 0.8117]]}, "structure_after_r2scan": {"lattice_angstrom": [[9.567, 5.524, 0.0], [-9.567, 5.524, 0.0], [0.0, 0.0, 47.294]], "sites_fractional": [["Ga", 0.0004, 0.5025, 0.5923], ["Ga", 0.1659, 0.8377, 0.5942], ["Ga", 0.9981, 0.0023, 0.5922], ["Ga", 0.1618, 0.334, 0.5948], ["Ga", 0.3333, 0.6716, 0.5935], ["Ga", 0.3291, 0.1692, 0.5921], ["Ga", 0.4988, 0.5047, 0.5943], ["Ga", 0.6632, 0.8383, 0.5935], ["Ga", 0.4968, 0.0039, 0.5919], ["Ga", 0.6643, 0.3359, 0.5936], ["Ga", 0.8341, 0.6728, 0.5924], ["Ga", 0.8314, 0.1712, 0.5921], ["N", 0.1649, 0.6719, 0.5797], ["N", 0.3298, 0.002, 0.5795], ["N", 0.1639, 0.1699, 0.5793], ["N", 0.3292, 0.5011, 0.5807], ["N", 0.5003, 0.839, 0.5789], ["N", 0.4981, 0.3349, 0.5797], ["N", 0.6668, 0.6736, 0.5796], ["N", 0.8316, 0.0033, 0.5798], ["N", 0.6645, 0.1703, 0.5792], ["N", 0.8309, 0.5025, 0.58], ["N", 0.002, 0.8379, 0.5792], ["N", 0.9988, 0.3357, 0.579], ["Ga", 0.1667, 0.6678, 0.5384], ["Ga", 0.3324, 0.9998, 0.5381], ["Ga", 0.1663, 0.1677, 0.5382], ["Ga", 0.3326, 0.4997, 0.5391], ["Ga", 0.5003, 0.8338, 0.538], ["Ga", 0.5001, 0.3339, 0.5385], ["Ga", 0.6664, 0.6676, 0.5385], ["Ga", 0.8327, 0.9999, 0.5383], ["Ga", 0.6664, 0.1674, 0.538], ["Ga", 0.8328, 0.5, 0.5384], ["Ga", 0.0008, 0.8338, 0.5381], ["Ga", 0.0006, 0.3337, 0.5381], ["N", 0.0, 0.5, 0.5248], ["N", 0.1667, 0.8333, 0.5248], ["N", 0.0, 0.0, 0.5248], ["N", 0.1667, 0.3333, 0.5248], ["N", 0.3333, 0.6667, 0.5248], ["N", 0.3333, 0.1667, 0.5248], ["N", 0.5, 0.5, 0.5248], ["N", 0.6667, 0.8333, 0.5248], ["N", 0.5, 0.0, 0.5248], ["N", 0.6667, 0.3333, 0.5248], ["N", 0.8333, 0.6667, 0.5248], ["N", 0.8333, 0.1667, 0.5248], ["Ga", 0.0, 0.5, 0.4834], ["Ga", 0.1667, 0.8333, 0.4834], ["Ga", 0.0, 0.0, 0.4834], ["Ga", 0.1667, 0.3333, 0.4834], ["Ga", 0.3333, 0.6667, 0.4834], ["Ga", 0.3333, 0.1667, 0.4834], ["Ga", 0.5, 0.5, 0.4834], ["Ga", 0.6667, 0.8333, 0.4834], ["Ga", 0.5, 0.0, 0.4834], ["Ga", 0.6667, 0.3333, 0.4834], ["Ga", 0.8333, 0.6667, 0.4834], ["Ga", 0.8333, 0.1667, 0.4834], ["N", 0.1667, 0.6667, 0.4699], ["N", 0.3333, 1.0, 0.4699], ["N", 0.1667, 0.1667, 0.4699], ["N", 0.3333, 0.5, 0.4699], ["N", 0.5, 0.8333, 0.4699], ["N", 0.5, 0.3333, 0.4699], ["N", 0.6667, 0.6667, 0.4699], ["N", 0.8333, 1.0, 0.4699], ["N", 0.6667, 0.1667, 0.4699], ["N", 0.8333, 0.5, 0.4699], ["N", 0.0, 0.8333, 0.4699], ["N", 1.0, 0.3333, 0.4699], ["Ga", 0.1667, 0.6667, 0.4285], ["Ga", 0.3333, 1.0, 0.4285], ["Ga", 0.1667, 0.1667, 0.4285], ["Ga", 0.3333, 0.5, 0.4285], ["Ga", 0.5, 0.8333, 0.4285], ["Ga", 0.5, 0.3333, 0.4285], ["Ga", 0.6667, 0.6667, 0.4285], ["Ga", 0.8333, 1.0, 0.4285], ["Ga", 0.6667, 0.1667, 0.4285], ["Ga", 0.8333, 0.5, 0.4285], ["Ga", 0.0, 0.8333, 0.4285], ["Ga", 1.0, 0.3333, 0.4285], ["N", 0.0, 0.5, 0.415], ["N", 0.1667, 0.8333, 0.415], ["N", 0.0, 0.0, 0.415], ["N", 0.1667, 0.3333, 0.415], ["N", 0.3333, 0.6667, 0.415], ["N", 0.3333, 0.1667, 0.415], ["N", 0.5, 0.5, 0.415], ["N", 0.6667, 0.8333, 0.415], ["N", 0.5, 0.0, 0.415], ["N", 0.6667, 0.3333, 0.415], ["N", 0.8333, 0.6667, 0.415], ["N", 0.8333, 0.1667, 0.415], ["Ga", 0.0, 0.5, 0.3736], ["Ga", 0.1667, 0.8333, 0.3736], ["Ga", 0.0, 0.0, 0.3736], ["Ga", 0.1667, 0.3333, 0.3736], ["Ga", 0.3333, 0.6667, 0.3736], ["Ga", 0.3333, 0.1667, 0.3736], ["Ga", 0.5, 0.5, 0.3736], ["Ga", 0.6667, 0.8333, 0.3736], ["Ga", 0.5, 0.0, 0.3736], ["Ga", 0.6667, 0.3333, 0.3736], ["Ga", 0.8333, 0.6667, 0.3736], ["Ga", 0.8333, 0.1667, 0.3736], ["N", 0.1667, 0.6667, 0.3601], ["N", 0.3333, 1.0, 0.3601], ["N", 0.1667, 0.1667, 0.3601], ["N", 0.3333, 0.5, 0.3601], ["N", 0.5, 0.8333, 0.3601], ["N", 0.5, 0.3333, 0.3601], ["N", 0.6667, 0.6667, 0.3601], ["N", 0.8333, 1.0, 0.3601], ["N", 0.6667, 0.1667, 0.3601], ["N", 0.8333, 0.5, 0.3601], ["N", 0.0, 0.8333, 0.3601], ["N", 1.0, 0.3333, 0.3601], ["H", 0.3333, 1.0, 0.3385], ["H", 0.1667, 0.1667, 0.3385], ["H", 0.3333, 0.5, 0.3385], ["H", 0.5, 0.8333, 0.3385], ["H", 0.6667, 0.6667, 0.3385], ["H", 0.6667, 0.1667, 0.3385], ["H", 0.8333, 0.5, 0.3385], ["H", 0.0, 0.8333, 0.3385], ["H", 1.0, 0.3333, 0.3385], ["Ga", 0.0131, 0.5068, 0.9987], ["Ga", 0.1665, 0.8365, 0.9973], ["Ga", 0.9987, 0.9952, 0.0061], ["Ga", 0.1706, 0.3318, 0.9977], ["Ga", 0.3369, 0.6646, 0.9981], ["Ga", 0.3364, 0.1631, 0.9983], ["Ga", 0.5035, 0.4953, 0.0012], ["Ga", 0.6663, 0.8244, 0.0001], ["Ga", 0.5037, 0.9913, 0.0006], ["Ga", 0.6639, 0.3249, 0.0014], ["Ga", 0.8353, 0.6608, 0.0016], ["Ga", 0.8393, 0.1777, 0.9979], ["N", 0.1751, 0.6742, 0.0127], ["N", 0.3363, 0.9978, 0.0122], ["N", 0.1681, 0.163, 0.013], ["N", 0.335, 0.4986, 0.0129], ["N", 0.4999, 0.8251, 0.0146], ["N", 0.4976, 0.3276, 0.015], ["N", 0.6696, 0.6611, 0.0153], ["N", 0.8337, 0.0027, 0.0118], ["N", 0.6692, 0.1605, 0.0147], ["N", 0.8377, 0.4929, 0.0132], ["N", 0.0015, 0.8309, 0.015], ["N", 0.008, 0.3361, 0.0128], ["Ga", 0.1684, 0.6682, 0.054], ["Ga", 0.3336, 0.9997, 0.0539], ["Ga", 0.1687, 0.1683, 0.0549], ["Ga", 0.3335, 0.5006, 0.0542], ["Ga", 0.499, 0.8316, 0.055], ["Ga", 0.4996, 0.3326, 0.0553], ["Ga", 0.6667, 0.6657, 0.0554], ["Ga", 0.8315, 0.001, 0.0546], ["Ga", 0.6669, 0.1656, 0.055], ["Ga", 0.834, 0.4984, 0.0545], ["Ga", 0.0006, 0.8317, 0.0558], ["Ga", 0.0011, 0.3339, 0.054], ["N", 0.0, 0.5, 0.0684], ["N", 0.1667, 0.8333, 0.0684], ["N", 0.0, 0.0, 0.0684], ["N", 0.1667, 0.3333, 0.0684], ["N", 0.3333, 0.6667, 0.0684], ["N", 0.3333, 0.1667, 0.0684], ["N", 0.5, 0.5, 0.0684], ["N", 0.6667, 0.8333, 0.0684], ["N", 0.5, 0.0, 0.0684], ["N", 0.6667, 0.3333, 0.0684], ["N", 0.8333, 0.6667, 0.0684], ["N", 0.8333, 0.1667, 0.0684], ["Ga", 0.0, 0.5, 0.1098], ["Ga", 0.1667, 0.8333, 0.1098], ["Ga", 0.0, 0.0, 0.1098], ["Ga", 0.1667, 0.3333, 0.1098], ["Ga", 0.3333, 0.6667, 0.1098], ["Ga", 0.3333, 0.1667, 0.1098], ["Ga", 0.5, 0.5, 0.1098], ["Ga", 0.6667, 0.8333, 0.1098], ["Ga", 0.5, 0.0, 0.1098], ["Ga", 0.6667, 0.3333, 0.1098], ["Ga", 0.8333, 0.6667, 0.1098], ["Ga", 0.8333, 0.1667, 0.1098], ["N", 0.1667, 0.6667, 0.1234], ["N", 0.3333, 1.0, 0.1234], ["N", 0.1667, 0.1667, 0.1234], ["N", 0.3333, 0.5, 0.1234], ["N", 0.5, 0.8333, 0.1234], ["N", 0.5, 0.3333, 0.1234], ["N", 0.6667, 0.6667, 0.1234], ["N", 0.8333, 1.0, 0.1234], ["N", 0.6667, 0.1667, 0.1234], ["N", 0.8333, 0.5, 0.1234], ["N", 0.0, 0.8333, 0.1234], ["N", 1.0, 0.3333, 0.1234], ["Ga", 0.1667, 0.6667, 0.1647], ["Ga", 0.3333, 1.0, 0.1647], ["Ga", 0.1667, 0.1667, 0.1647], ["Ga", 0.3333, 0.5, 0.1647], ["Ga", 0.5, 0.8333, 0.1647], ["Ga", 0.5, 0.3333, 0.1647], ["Ga", 0.6667, 0.6667, 0.1647], ["Ga", 0.8333, 1.0, 0.1647], ["Ga", 0.6667, 0.1667, 0.1647], ["Ga", 0.8333, 0.5, 0.1647], ["Ga", 0.0, 0.8333, 0.1647], ["Ga", 1.0, 0.3333, 0.1647], ["N", 0.0, 0.5, 0.1783], ["N", 0.1667, 0.8333, 0.1783], ["N", 0.0, 0.0, 0.1783], ["N", 0.1667, 0.3333, 0.1783], ["N", 0.3333, 0.6667, 0.1783], ["N", 0.3333, 0.1667, 0.1783], ["N", 0.5, 0.5, 0.1783], ["N", 0.6667, 0.8333, 0.1783], ["N", 0.5, 0.0, 0.1783], ["N", 0.6667, 0.3333, 0.1783], ["N", 0.8333, 0.6667, 0.1783], ["N", 0.8333, 0.1667, 0.1783], ["Ga", 0.0, 0.5, 0.2197], ["Ga", 0.1667, 0.8333, 0.2197], ["Ga", 0.0, 0.0, 0.2197], ["Ga", 0.1667, 0.3333, 0.2197], ["Ga", 0.3333, 0.6667, 0.2197], ["Ga", 0.3333, 0.1667, 0.2197], ["Ga", 0.5, 0.5, 0.2197], ["Ga", 0.6667, 0.8333, 0.2197], ["Ga", 0.5, 0.0, 0.2197], ["Ga", 0.6667, 0.3333, 0.2197], ["Ga", 0.8333, 0.6667, 0.2197], ["Ga", 0.8333, 0.1667, 0.2197], ["N", 0.1667, 0.6667, 0.2332], ["N", 0.3333, 1.0, 0.2332], ["N", 0.1667, 0.1667, 0.2332], ["N", 0.3333, 0.5, 0.2332], ["N", 0.5, 0.8333, 0.2332], ["N", 0.5, 0.3333, 0.2332], ["N", 0.6667, 0.6667, 0.2332], ["N", 0.8333, 1.0, 0.2332], ["N", 0.6667, 0.1667, 0.2332], ["N", 0.8333, 0.5, 0.2332], ["N", 0.0, 0.8333, 0.2332], ["N", 1.0, 0.3333, 0.2332], ["H", 0.3333, 1.0, 0.2548], ["H", 0.1667, 0.1667, 0.2548], ["H", 0.3333, 0.5, 0.2548], ["H", 0.5, 0.8333, 0.2548], ["H", 0.6667, 0.6667, 0.2548], ["H", 0.6667, 0.1667, 0.2548], ["H", 0.8333, 0.5, 0.2548], ["H", 0.0, 0.8333, 0.2548], ["H", 1.0, 0.3333, 0.2548], ["N", 0.5417, 0.5342, 0.7563], ["N", 0.9177, 0.3397, 0.8649], ["N", 0.3118, 0.6479, 0.868], ["N", 0.1673, 0.6251, 0.686], ["Al", 0.6719, 0.6736, 0.6462], ["Si", 0.5261, 0.199, 0.8977], ["Al", 0.1732, 0.6708, 0.6492], ["N", 0.2454, 0.2849, 0.8112], ["N", 0.7723, 0.3987, 0.8243], ["N", 0.0947, 0.9323, 0.8741], ["Si", 0.0029, 0.5091, 0.6975], ["Si", 0.0123, 0.7407, 0.8092], ["N", 0.7827, 0.9114, 0.8248], ["Si", 0.9871, 0.7513, 0.8718], ["N", 0.2423, 0.091, 0.778], ["N", 0.8869, 0.5614, 0.684], ["Si", 0.8214, 0.3576, 0.7438], ["Si", 0.8494, 0.0021, 0.8554], ["Si", 0.4956, 0.0095, 0.6968], ["Si", 0.6455, 0.1493, 0.9504], ["N", 0.4748, 0.981, 0.7304], ["N", 0.6588, 0.6292, 0.8063], ["Si", 0.7443, 0.2115, 0.8549], ["Si", 0.9881, 0.3336, 0.6467], ["Si", 0.1874, 0.1849, 0.9446], ["N", 0.1559, 0.1219, 0.6814], ["N", 0.2911, 0.1436, 0.8441], ["Si", 0.6149, 0.3558, 0.8416], ["N", 0.1359, 0.4944, 0.9077], ["N", 0.0203, 0.9923, 0.7346], ["Si", 0.3503, 0.8842, 0.8204], ["N", 0.6541, 0.8465, 0.6362], ["N", 0.835, 0.666, 0.9626], ["N", 0.6393, 0.7826, 0.962], ["N", 0.6622, 0.129, 0.6812], ["Al", 0.36, 0.4398, 0.7395], ["N", 0.3149, 0.165, 0.6337], ["N", 0.825, 0.2299, 0.959], ["N", 0.9949, 0.5939, 0.7924], ["N", 0.6927, 0.135, 0.8221], ["N", 0.3028, 0.4851, 0.7721], ["Si", 0.1627, 0.3519, 0.7908], ["Si", 0.6934, 0.5402, 0.7493], ["Si", 0.4891, 0.8463, 0.6462], ["Si", 0.4958, 0.3168, 0.9488], ["N", 0.5695, 0.4612, 0.8596], ["N", 0.3517, 0.6605, 0.954], ["Si", 0.2456, 0.9378, 0.7762], ["N", 0.8398, 0.9036, 0.8846], ["Si", 0.975, 0.8344, 0.752], ["Si", 0.4756, 0.559, 0.7883], ["N", 0.8522, 0.6882, 0.6333], ["N", 0.3282, 0.1704, 0.9565], ["Si", 0.9165, 0.3891, 0.942], ["N", 0.6809, 0.9939, 0.7728], ["N", 0.0045, 0.4959, 0.633], ["N", 0.5854, 0.8546, 0.9114], ["Si", 0.8367, 0.6754, 0.6976], ["Si", 0.3194, 0.1958, 0.6991], ["Al", 0.8413, 0.5088, 0.6477], ["N", 0.3534, 0.0725, 0.8998], ["Si", 0.2627, 0.492, 0.8861], ["Si", 0.8131, 0.7827, 0.8138], ["N", 0.3411, 0.7141, 0.6318], ["N", 0.6724, 0.632, 0.6839], ["N", 0.1354, 0.8484, 0.958], ["N", 0.9965, 0.9971, 0.6339], ["Si", 0.6719, 0.2527, 0.8024], ["N", 0.5348, 0.3418, 0.9136], ["Si", 0.5341, 0.9844, 0.7616], ["Si", 0.437, 0.6967, 0.8433], ["Al", 0.8559, 0.1539, 0.7645], ["N", 0.3164, 0.8964, 0.8567], ["N", 0.5198, 0.2679, 0.8094], ["N", 0.8151, 0.2096, 0.7305], ["N", 0.2522, 0.7781, 0.9149], ["N", 0.4963, 0.0186, 0.6338], ["Si", 0.5345, 0.4782, 0.8963], ["Si", 0.993, 0.9379, 0.9015], ["N", 0.9867, 0.4939, 0.7332], ["N", 0.053, 0.2139, 0.768], ["N", 0.1646, 0.8556, 0.6386], ["N", 0.8204, 0.306, 0.7789], ["Si", 0.6438, 0.013, 0.8984], ["N", 0.6111, 0.2401, 0.8661], ["Si", 0.328, 0.0202, 0.6497], ["Si", 0.9949, 0.8429, 0.6482], ["Si", 0.6634, 0.1714, 0.6471], ["N", 0.8759, 0.0555, 0.6867], ["Si", 0.0351, 0.3135, 0.8472], ["N", 0.1947, 0.3289, 0.958], ["N", 0.9499, 0.7643, 0.9092], ["Si", 0.3346, 0.1948, 0.8079], ["N", 0.8367, 0.6917, 0.7342], ["Si", 0.9241, 0.4318, 0.8056], ["N", 0.0572, 0.6432, 0.8717], ["N", 0.6663, 0.328, 0.6364], ["Si", 0.5261, 0.8224, 0.9469], ["N", 0.5101, 0.4748, 0.9606], ["N", 0.9355, 0.8163, 0.7873], ["N", 0.9497, 0.843, 0.6829], ["N", 0.6034, 0.267, 0.964], ["N", 0.5303, 0.5086, 0.6329], ["Al", 0.673, 0.646, 0.948], ["N", 0.3789, 0.4723, 0.906], ["N", 0.4525, 0.3455, 0.6838], ["Si", 0.6689, 0.773, 0.8924], ["N", 0.1956, 0.3627, 0.8624], ["N", 0.006, 0.1422, 0.8472], ["Si", 0.1942, 0.6245, 0.9346], ["Si", 0.1482, 0.1584, 0.6469], ["Si", 0.2404, 0.7463, 0.8783], ["N", 0.4682, 0.8298, 0.8219], ["N", 0.392, 0.5496, 0.7058], ["N", 0.066, 0.0598, 0.9264], ["N", 0.1296, 0.8241, 0.7507], ["Al", 0.343, 0.6774, 0.6963], ["N", 0.1166, 0.2913, 0.6351], ["Si", 0.9768, 0.7423, 0.943], ["N", 0.1889, 0.8476, 0.8081], ["N", 0.8219, 0.1769, 0.6335], ["N", 0.4222, 0.5621, 0.8225], ["Al", 0.4978, 0.3409, 0.647], ["N", 0.5822, 0.7131, 0.8612], ["N", 0.9085, 0.732, 0.838], ["Al", 0.2705, 0.9441, 0.9295], ["N", 0.4593, 0.8509, 0.6807], ["N", 0.2814, 0.247, 0.7304], ["Si", 0.9957, 0.0065, 0.6989], ["Al", 0.8259, 0.0092, 0.6496], ["N", 0.6572, 0.6359, 0.9097], ["N", 0.5334, 0.9751, 0.9609], ["N", 0.6937, 0.3976, 0.7419], ["Al", 0.3555, 0.4856, 0.9445], ["N", 0.7385, 0.0627, 0.8697], ["N", 0.0507, 0.3841, 0.8135], ["Si", 0.5736, 0.588, 0.8386], ["Si", 0.1475, 0.1397, 0.7542], ["Al", 0.0599, 0.6386, 0.7569], ["N", 0.9482, 0.3416, 0.681], ["Si", 0.9832, 0.4778, 0.8893], ["Si", 0.828, 0.1795, 0.697], ["N", 0.8624, 0.4355, 0.9142], ["N", 0.3762, 0.0672, 0.6839], ["Si", 0.5045, 0.5142, 0.6904], ["N", 0.6193, 0.1318, 0.9147], ["Si", 0.1884, 0.2215, 0.8448], ["Si", 0.2683, 0.016, 0.8681], ["N", 0.4137, 0.9733, 0.7857], ["N", 0.0525, 0.5273, 0.9588], ["Al", 0.6538, 0.9578, 0.8114]]}, "definitions": "The barrier for holes is the channel's valence edge less the insulator's, and that for electrons is the insulator's conduction edge less the channel's. By our own rule, the glass's valence edge passes over one filled level for every 20 anions, which in oxides usually puts it 0.2 to 0.7 eV under the highest, and with nitrogen can put it further. Its conduction edge passes over up to as many empty levels that are spread over fewer than ten atoms.", "run_times": ["r²SCAN and HSE06 on the channel's crystal (4 atoms): 11 s on 16 vCPUs (Intel Xeon).", "melt, quench and vibrations of the glass with PET-MAD, 6 runs (136 atoms): 3,605 to 3,691 s each on 4 vCPUs (AMD EPYC).", "r²SCAN relaxation of the glass in the DFT code, 5 runs (136 atoms): 85 to 642 s each on 16 vCPUs (AMD EPYC, Intel Xeon).", "levels of the glass in the DFT code, once with HSE06 and twice with dielectric-dependent PBE0, 5 runs (136 atoms): 170 to 253 s each on 16 vCPUs (AMD EPYC).", "r²SCAN relaxation of the glass in the DFT code, with no result: 170 s on 16 vCPUs (AMD EPYC).", "melt and quench of the insulator on the channel with PET-MAD, 10 runs (319 atoms): 1,586 to 2,080 s each on 16 vCPUs (AMD EPYC).", "r²SCAN relaxation of the stack in the DFT code, 10 runs (409 atoms): 298 to 858 s each on 16 vCPUs (Intel Xeon)."]}